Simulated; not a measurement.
{"series": "adsorption of a growth species, as the crystal changes (reaction: As₂(g) → As₂*; face: (111)B-2×2; cover: none)", "what_changes": "the crystal", "about": "These values are gathered from the members' own records, and the series may have further members that aren't given here. A pair of members is compared in the methods that have both. The methods disagree on it if two put it in opposite orders, each by more than any stated margin, and it's otherwise too close to tell if one is within that margin. Signs are counted likewise. A percentage is null where the mean size is within the margin. Agreement between methods doesn't show that they're right.", "quantities": [{"quantity": "the adsorption energy, in eV", "methods_and_checks": ["Plane-wave PAW DFT on slabs in the DFT code, with no zero-point terms. A learned potential proposed the structures, r²SCAN+rVV10 converged them, and any other method is a single point on those. This sort of step hasn't been checked against measurements. Where 17 of our saddles' energies from the gas were set against experiments, mostly for small molecules on silicon and metals, r²SCAN+rVV10 was off by 0.38 eV on average (70% of their mean size), and too low in 16. On the same structures the error was 0.30 eV (55%) in rev-vdW-DF2, 0.28 eV (51%) in RPBE. RPBE has no dispersion term, so can put a state that dispersion binds, as it does a large adsorbed molecule, far too high. The methods' agreement is therefore also counted without it."], "members": [{"member": "GaAs", "note": "Its own record lists a doubt. It opens a bond of the surface's as it binds.", "r²SCAN+rVV10": -1.6, "HSE06-D3(BJ)": -1.97, "rev-vdW-DF2": -1.4, "RPBE": -0.77, "ωB97M-V": -1.44}, {"member": "InAs", "note": "Its own record lists a doubt. It opens a bond of the surface's as it binds.", "r²SCAN+rVV10": -1.61, "HSE06-D3(BJ)": -1.95, "rev-vdW-DF2": -1.39, "RPBE": -0.84, "ωB97M-V": -1.45}], "agreement": {"margin": 0.03, "all methods but RPBE": {"on_each_member's_sign": {"agree": 2, "disagree": 0}, "on_each_pair's_order": {"agree": 0, "disagree": 0, "too_close_to_tell": 1}}, "all methods": {"on_each_member's_sign": {"agree": 2, "disagree": 0}, "on_each_pair's_order": {"agree": 0, "disagree": 0, "too_close_to_tell": 1}}, "HSE06-D3(BJ) against r²SCAN+rVV10": {"on_each_member's_sign": {"agree": 2, "disagree": 0}, "on_each_pair's_order": {"agree": 0, "disagree": 0, "too_close_to_tell": 1}, "mean_difference": -0.355, "mean_absolute_difference_as_percent_of_the_mean_size": 22.1, "mean_absolute_difference_in_changes_between_members_as_percent_of_their_mean_size": null}, "rev-vdW-DF2 against r²SCAN+rVV10": {"on_each_member's_sign": {"agree": 2, "disagree": 0}, "on_each_pair's_order": {"agree": 0, "disagree": 0, "too_close_to_tell": 1}, "mean_difference": 0.21, "mean_absolute_difference_as_percent_of_the_mean_size": 13.1, "mean_absolute_difference_in_changes_between_members_as_percent_of_their_mean_size": null}, "ωB97M-V against r²SCAN+rVV10": {"on_each_member's_sign": {"agree": 2, "disagree": 0}, "on_each_pair's_order": {"agree": 0, "disagree": 0, "too_close_to_tell": 1}, "mean_difference": 0.16, "mean_absolute_difference_as_percent_of_the_mean_size": 10.0, "mean_absolute_difference_in_changes_between_members_as_percent_of_their_mean_size": null}, "RPBE against r²SCAN+rVV10": {"on_each_member's_sign": {"agree": 2, "disagree": 0}, "on_each_pair's_order": {"agree": 0, "disagree": 0, "too_close_to_tell": 1}, "mean_difference": 0.8, "mean_absolute_difference_as_percent_of_the_mean_size": 49.8, "mean_absolute_difference_in_changes_between_members_as_percent_of_their_mean_size": null}}}]}